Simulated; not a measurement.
{"formula": "MgVF5", "space_group": "P2_1/c", "property": "orbital make-up of the electronic states", "method": {"name": "r²SCAN+U (U = 1 eV on V), with Löwdin's projections of the states", "program": "our DFT code", "known_error": "In our tests on eleven compounds of Cr to Ni, VASP's U, which acts on other orbitals than our DFT code's, gave the d states 1 to 9 points more of the valence edge, in one made the lowest empty state another band's, and moved the d states' centre up by up to 0.4 eV and the anion's p down by up to 0.6 in the five where those were compared, while another choice of orbitals often changes a share by 10 to 60% of itself."}, "notes": ["Our DFT code projects the states on free atoms' orbitals, made orthogonal by Löwdin's method, and our own script averages over energy, so counts and shares are approximate.", "A shell's centre is the mean energy of the middle 80% of its filled states, over all its element's atoms, and its marks are the means around their 10% and 90% points. Its count includes its share of the bonds, so a formally empty shell has one too.", "What a shell has below the lowest energy that is counted, as in the 2s bands of N, O and F, is left out, so its count can be short.", "Energies are from the valence-band top, and states are counted down to −12 eV. A shell may have gaps between its marks, so its centre is a mean and needn't be a level. Weight in a distant band can pull a mark far out, and the centre too.", "The U lowers the filled states of the shell that it acts on and raises the empty ones, so these figures depend on its size.", "The shares of the highest filled and the lowest empty state are means over any states that are degenerate with them. Those within 0.3 eV can differ, since a flatter band nearby can outweigh that state.", "The rest of the states lies in shells that aren't named, such as most elements' outer s, or in no orbital, as between the atoms. Most metals' empty p shells aren't projected on, so their neighbours' counts and shares take in part of that weight.", "The remaining notes are on the crystal's structure and ground state.", "In our tests on five chlorides and bromides, the gap in r²SCAN with a U was up to 1.5 eV too narrow. We have tested no fluoride, whose gap may be several eV too narrow.", "r²SCAN+U can choose the wrong magnetic order, or give one to a crystal that really has none."], "caution": "The crystal's structure or ground state is in some doubt; see the notes after the results.", "structure": {"cell": {"a": 5.018, "b": 9.615, "c": 7.443, "beta": 109.61}, "sites": [["Mg", "4e", 0.0297, 0.0137, 0.2267], ["V", "4e", 0.3907, 0.2419, 0.6253], ["F", "4e", 0.0855, 0.1165, 0.609], ["F", "4e", 0.1425, 0.107, 1.0076], ["F", "4e", 0.2885, 0.6405, 0.3385], ["F", "4e", 0.3369, 0.171, 0.36], ["F", "4e", 0.3659, 0.5961, 0.7602]], "relaxed_in": "r²SCAN+U (U = 1 eV on V)", "starting_structure": "a calculated one from the Materials Project"}, "values": {"filled_shells": {"V 3d": {"electrons_per_atom": 2.9, "centre_eV": -2.34, "lower_mark_eV": -6.3, "upper_mark_eV": 0.0}, "F 2p": {"electrons_per_atom": 5.7, "centre_eV": -4.84, "lower_mark_eV": -6.5, "upper_mark_eV": -3.5}}, "shares_within_0.3_eV_of_the_valence_band_top_percent": {"V 3d": 81, "F 2p": 17, "the rest": 2}, "shares_within_0.3_eV_of_the_conduction_band_bottom_percent": {"V 3d": 86, "F 2p": 12, "the rest": 2}, "shares_of_the_highest_filled_state_percent": {"V 3d": 79, "F 2p": 18, "the rest": 2}, "shares_of_the_lowest_empty_state_percent": {"V 3d": 86, "F 2p": 12, "the rest": 2}, "other_spins_edge_below_the_valence_band_top_eV": 3.2, "other_spins_edge_above_the_conduction_band_bottom_eV": 1.26, "top_and_bottom_have_opposite_spins": false}, "ground_state": {"method": "r²SCAN+U", "program": "our DFT code", "energy_above_hull_meV_per_atom": 44, "magnetic_order": "ferromagnetic", "kind_of_order_is_decided_in_this_method": false}, "notes_on_the_results": {"notes": ["The remaining notes are on the crystal's structure and ground state.", "Another structure of this formula, one from the Materials Project in space group C2/c, lies 8 meV per atom below the crystal.", "The magnetic order is undecided, since the lowest states are too close to rank with confidence.", "The electrons with a U may settle in several states, and this is the lowest that a search found in this cell."]}, "run_times": {"this_property": ["Our DFT code, r²SCAN+U single point with density of states (28 atoms, 72 k-points, 576-point k-mesh for the density of states, spin-polarised): 2.2 min on 16 vCPUs (AMD EPYC)."]}}